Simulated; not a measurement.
{"formula": "BaLaCuTeSeS", "space_group": "Pnma", "property": "spin–orbit splittings at the band edges", "method": {"name": "r²SCAN with spin–orbit coupling", "program": "dft", "known_error": "In our tests on 11 semiconductors with no atom heavier than tellurium, r²SCAN's split-off energies were typically 5% under the measured ones (in Carrier and Wei, arXiv:cond-mat/0403409), while its gaps are usually too narrow, and its spin splittings have had only one test against measurement (Sakano et al., arXiv:1205.3005)."}, "notes": ["The bands, and so the gap, were made self-consistent with spin–orbit coupling, with no atom moved.", "The crystal has an inversion, which with time reversal keeps every level twofold, so no band's spins are split.", "The remaining notes are on the crystal's structure and ground state.", "r²SCAN+rVV10 puts Cu's and Ag's filled d levels too high, so such a compound's gap is typically 0.6 to 1.1 eV too narrow, and can close."], "caution": "Some of these results are doubtful; see the notes after them.", "structure": {"cell": {"a": 11.739, "b": 4.419, "c": 12.451}, "sites": [["Ba", "4c", 0.208, 0.25, 0.0163], ["La", "4c", 0.0135, 0.25, 0.6866], ["Cu", "4c", 0.2452, 0.25, 0.2874], ["Te", "4c", 0.4494, 0.25, 0.3663], ["Se", "4c", 0.1028, 0.25, 0.4359], ["S", "4c", 0.2715, 0.25, 0.706]], "relaxed_in": "r²SCAN+rVV10", "starting_structure": "a calculated one from the Open Quantum Materials Database"}, "values": {"r²SCAN_gap_without_the_coupling_eV": 1.06, "r²SCAN_gap_with_the_coupling_eV": 1.02, "valence_top_at": "Γ", "conduction_bottom_at": "Γ", "valence_spin_splitting_meV": 0, "valence_spin_splitting_coefficient_α_eV_Å": 0, "conduction_spin_splitting_meV": 0, "conduction_spin_splitting_coefficient_α_eV_Å": 0}, "ground_state": {"method": "r²SCAN+rVV10", "program": "dft", "energy_above_hull_meV_per_atom": 70, "magnetic_order": "none"}, "notes_on_the_results": {"notes": ["Without the coupling, the valence edge at Γ has three levels within 224 meV. With it, the second pair of levels there lies 107 meV lower than the first, and the third 271 meV lower. The closest fit to one threefold level has a split-off energy of 141 meV. That doesn't count as a value, since without the coupling another level lies only 103 meV beyond them, and may be among those pairs.", "Without the coupling, the conduction edge isn't a threefold level that lies clear of the other bands, so it gets no split-off energy.", "The remaining notes are on the crystal's structure and ground state.", "Started from a learned potential's guess instead, DFT relaxes the crystal into another form, with space group Pnma and 27.81 Å³ per atom, which is 42 meV per atom lower, and which the energy above the hull doesn't count."]}, "run_times": {"this_property": ["r²SCAN single point (24 atoms, 20 k-points): 34 s on 4 vCPUs (Intel Xeon).", "r²SCAN single point (24 atoms, 72 k-points): 11 s on 16 vCPUs (AMD EPYC).", "r²SCAN single point with band energies (24 atoms, 20 k-points, bands at 54 k-points): 29 s on 16 vCPUs (Intel Xeon).", "r²SCAN single point with band energies (24 atoms, 20 k-points, bands at 4 k-points): 39 s on 4 vCPUs (Intel Xeon).", "r²SCAN+SOC single point with band energies (24 atoms, 20 k-points, with a search for the band edges over many further k-points): 45 s on 16 vCPUs (AMD EPYC).", "Together these used 28 vCPU-minutes."]}}